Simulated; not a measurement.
{"formula": "As2Se3", "space_group": "P2_1/m", "property": "band gap", "method": {"name": "HSE06, without phonons or spin–orbit coupling, but for the values that name the coupling", "program": "dft", "known_error": "In our tests on 150 semiconductors to which it gave 1 to 4 eV, HSE06 missed the measured gap by 0.3 eV on average, and was up to about 1 eV too narrow in ionic ones."}, "notes": ["HSE06's band edges were sought on its k-mesh, at points where the ground state's bands lie at or near their edges, and where its own levels pointed to a narrower gap. So a place that symmetry doesn't fix is usually taken from those bands, and is only rough.", "In our tests on 16 gaps under 4 eV, HSE06 with the coupling was 0.2 eV narrower than measured on average, and it can be 1 eV narrower in an ionic crystal.", "Coordinates of k are in the reciprocal axes of the conventional cell."], "structure": {"cell": {"a": 6.52, "b": 15.192, "c": 9.899, "beta": 102.83}, "sites": [["As", "2e", 0.3797, 0.25, 0.2232], ["As", "2e", 0.5867, 0.25, 0.8049], ["As", "4f", 0.0931, 0.1317, 0.8226], ["As", "4f", 0.1026, 0.6186, 0.7974], ["As", "4f", 0.4092, 0.5146, 0.1784], ["Se", "2a", 0, 0, 0], ["Se", "2e", 0.192, 0.25, 0.6608], ["Se", "2e", 0.7517, 0.25, 0.3488], ["Se", "2e", 0.981, 0.25, 0.9773], ["Se", "4f", 0.2139, 0.5025, 0.6602], ["Se", "4f", 0.2576, 0.1275, 0.3503], ["Se", "4f", 0.3054, 0.6229, 0.3409], ["Se", "4f", 0.484, 0.1262, 0.9794]], "relaxed_in": "r²SCAN+rVV10", "starting_structure": "a guess, made by putting other elements into another crystal's structure, and relaxing or resizing it with learned potentials"}, "values": {"band_gap_eV": 1.01, "gap_type": "indirect, but nearly direct", "valence_top_at": "near k = (0.14, 0.34, −0.5)", "conduction_bottom_at": "Γ", "least_direct_gap_eV": 1.04, "least_direct_gap_at": "Γ", "band_gap_with_spin_orbit_eV": 0.96}, "measured": ["Measured on As2Se3 (amorphous): optical gap 1.76 eV (300 K, liquid quenched).", "Measured on As2Se3 (phase not stated): optical gap 1.78 eV (single crystal, 298 K, photon energy where absorption coefficient is 100 cm-1).", "Measured on As2Se3 (amorphous): optical gap 1.8 eV (approximate).", "Measured on As2Se3 (phase not stated): smallest direct gap 2.0 eV (single crystal, 300 K, optical absorption)."], "ground_state": {"method": "r²SCAN+rVV10", "program": "dft", "energy_above_hull_meV_per_atom": 29, "band_gap_eV": 0.73, "magnetic_order": "none"}, "notes_on_the_results": {"notes": ["The gap with spin–orbit coupling is HSE06's, less the 0.05 eV that the coupling takes from the gap in r²SCAN on this structure.", "The remaining notes are on the crystal's structure and ground state.", "The crystal lies 29 meV per atom above another structure of this formula, a measured one (COD 9011471) in space group P2_1/c."]}, "run_times": {"this_property": ["HSE06 single point with band energies (40 atoms, 6 k-points, bands at 9 k-points): 2.2 min on 32 vCPUs (AMD EPYC).", "r²SCAN single point (40 atoms, 12 k-points): 43 s on 4 vCPUs (AMD EPYC).", "r²SCAN single point (40 atoms, 40 k-points): 35 s on 16 vCPUs (AMD EPYC).", "r²SCAN single point with band energies, 3 runs (40 atoms, 24 k-points): from 46 s (bands at 34 k-points) to 80 s (bands at 78 k-points) on 16 vCPUs (AMD EPYC), summing to 3.4 min.", "r²SCAN+SOC single point with band energies (40 atoms, 16 k-points, with a search for the band edges over many further k-points): 2.0 min on 16 vCPUs (AMD EPYC).", "Together these used 2.8 vCPU-hours.", "Of these, the runs added for a study of the band edges with spin–orbit coupling (methods run: r²SCAN, r²SCAN+SOC) used 98 vCPU-minutes.", "A calculation may also rest on runs that weren't added for it."]}}